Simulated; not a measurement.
{"formula": "Na5Nd4Si4O16F", "space_group": "I-4", "property": "point defect", "of": {"defect": "Cl on O's site", "site": ["O", "8g", 0.106, 0.3835, 0.0293]}, "method": {"name": "DD-RSH-CAM supercell at one k-point, with the atoms held where r²SCAN left them after a search in PBEsol, and corrected for its size", "program": "VASP 6.6.1, with our DFT code for the band gap and the permittivities, and pydefect 0.10.1 for the correction", "known_error": "Seventeen donors' levels were 0.19 eV from measured ones on average, but the six deeper than 0.1 eV were 0.4 off and the worst 1.7."}, "notes": ["Only the nearest neighbours are listed, so longer bonds may be left out.", "In our tests on nine oxides of Zn, Cd or main-group metals, DD-RSH-CAM's gap was always wider than the measured one, by 0.7 eV on average. So this gap may be too wide, and levels may lie nearer one edge or both than is given.", "The remaining notes are on the crystal's structure and ground state.", "Nd is calculated as trivalent, with its 4f electrons held in the core, so their moment and levels are left out. Its PAW file is pslibrary's, regenerated with an added f projector that was set by agreement with VASP.", "The gap in r²SCAN is usually too narrow, but the 4f levels that are left out, above all Pr's and Tb's, can really lie inside a wide gap, and make the real one narrower still."], "caution": "Some of these results are doubtful; see the notes after them.", "values": {"host_band_gap_eV": 8.44, "stable_charges": [1, -1], "transition_levels": [{"charges": "+1/-1", "above_valence_band_eV": 6.78, "below_conduction_band_eV": 1.66}]}, "structure": {"cell": {"a": 11.922, "c": 5.483}, "sites": [["Na", "2a", 0, 0, 0], ["Na", "8g", 0.0887, 0.3944, 0.4849], ["Nd", "8g", 0.1171, 0.8159, 0.4788], ["Si", "8g", 0.1016, 0.2476, 0.9905], ["O", "8g", 0.0362, 0.2155, 0.7396], ["O", "8g", 0.0464, 0.184, 0.2231], ["O", "8g", 0.106, 0.3835, 0.0293], ["O", "8g", 0.2021, 0.7697, 0.0532], ["F", "2b", 0, 0, 0.5]], "relaxed_in": "r²SCAN", "starting_structure": "a calculated one from the Materials Project"}, "ground_state": {"method": "r²SCAN", "program": "our DFT code", "energy_above_hull_meV_per_atom": 0, "magnetic_order_without_4f_moments": "none"}, "notes_on_the_results": {"notes": ["Charges from +1 to −1 were calculated, in a supercell of 90 atoms whose images lie 11.8 Å apart. There, at one mean-value k-point, away from Γ, VASP relaxed twelve defect structures with PBEsol, and then, with r²SCAN, the best at each charge that the defect held. A relaxation stops, often at its first step in the second functional, once it is predicted to gain under 4 meV more in the first or 8 meV in the second, and that gain is counted. One that runs out of steps may have up to 50 meV left. The size correction (after Kumagai and Oba) uses a static permittivity of 10.3 to 16.3 by axis. Of three sites it is on the one that is lowest at a charge of +1, by 0.34 and 0.86 eV in PBEsol. Its other charges were started only there, and on another site its levels may differ. Of the four sites that O has, only three were calculated.", "VASP then ran DD-RSH-CAM on three of the defect's structures and on the perfect cell, with the atoms held. Those are the states that were stable in r²SCAN or might become so, and the hybrid hasn't tested any other charge. The valence-band top is the perfect cell's highest level, moved by r²SCAN's step from its k-point to the true top, and the gap of 8.4 eV is DD-RSH-CAM's by our DFT code. The 4f electrons of Nd are held in the core, so any band edge, level or trapping that they would bring is left out. DD-RSH-CAM's share of exact exchange falls from 100% at short range to 33% at long range, which is the inverse of the crystal's electronic permittivity, and is half way between at 0.4 Å.", "As the Fermi level rises through the gap, the defect's charge goes from +1 to −1. (+1/−1) lies 6.78 eV above the valence-band top and 1.66 eV below the conduction-band bottom. It takes more than one electron at once (negative U), and there the charge 0 lies 0.19 eV higher.", "Counting from the valence-band top, the study from r²SCAN's energies, in HSE06's gap of 6.3 eV, has (+1/−1) at 5.09 eV. That puts (+1/−1) 1.24 eV below HSE06's conduction-band bottom.", "At a charge of +1, it has 1 Si at 2.19 Å, 4 Na at 2.59 to 3.13 Å and 1 Nd at 2.91 Å, where O had 1 Si at 1.63 Å, 4 Na at 2.45 to 3.00 Å and 1 Nd at 2.50 Å, and lies 0.4 Å off the site. At a charge of −1, it has 4 Na at 2.40 to 2.83 Å and 1 Nd at 2.75 Å, where O had 1 Si at 1.63 Å, 4 Na at 2.45 to 3.00 Å and 1 Nd at 2.50 Å (of which 1 Si is now 3.20 Å away), and lies 0.7 Å off the site, and one Si atom has moved 0.9 Å away from the defect's site.", "At a charge of −1, DD-RSH-CAM leaves a force of 0.8 eV/Å, net of any in the perfect cell, on an atom, so that state might gain up to some tenths of an eV by relaxing."]}, "run_times": {"this_property": ["Our DFT code, r²SCAN DFPT permittivity and Born charges with their ground state (30 atoms, 24 k-points): 2.1 min on 16 vCPUs (AMD EPYC).", "Our DFT code, RPA@r²SCAN dielectric matrix at one q-point with its ground state (30 atoms, 3 k-points, 1,626 empty bands, 150 eV screening cutoff): 94 s on 16 vCPUs (AMD EPYC).", "Our DFT code, DD-RSH-CAM single point (30 atoms, 24 k-points): 76 s on 16 vCPUs (AMD EPYC).", "Our DFT code, DD-RSH-CAM's screened stand-in single point with band energies (30 atoms, 24 k-points, bands at 1 k-point): 3.0 min on 16 vCPUs (AMD EPYC).", "Our DFT code, r²SCAN single point (30 atoms, 24 k-points): 17 s on 4 vCPUs (AMD EPYC).", "Our DFT code, HSE06 single point with band energies (30 atoms, 24 k-points, bands at 1 k-point): 2.0 min on 16 vCPUs (AMD EPYC).", "Our DFT code, r²SCAN single point with band energies (30 atoms, 81 k-points, bands at 4 k-points): 13 s on 16 vCPUs (AMD EPYC).", "Our DFT code, r²SCAN DFPT Γ-point phonons, permittivity and Born charges with their ground state (30 atoms, 24 k-points): 16 min on 16 vCPUs (AMD EPYC).", "pydefect, finite-size charge corrections, 13 runs: 2 to 3 s each on 4 vCPUs (AMD EPYC), summing to 28 s.", "Its runs, timed or not, include those on the perfect crystal, and the semilocal search for the defect's structures."]}}